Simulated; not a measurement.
{"formula": "MnF3·3H2O", "space_group": "P2_1/c", "property": "electric field gradients and quadrupole couplings", "method": {"name": "r²SCAN+U+rVV10 (U = 1.7 eV on Mn)", "program": "dft", "known_error": "In our tests on 74 crystals, none a known magnet or with a U, 83 quadrupole couplings lay typically 10% from the measured ones, but small ones can be far off, and in four salts with nearly degenerate d orbitals Fe's Mössbauer splittings were mostly 1.6 to 3 times too large."}, "notes": ["The gradients are for atoms at rest. Vzz is the tensor's principal value of largest size. A coupling is the size of eQVzz/h, for the isotope's tabulated quadrupole moment Q (Stone, IAEA, INDC(NDS)-0833, 2021). A site's number counts its element's sites in the structure's order.", "The gradients are those of the magnetic state, whose order, uneven filling of the orbitals or slight distortion can give a site a gradient or an asymmetry that the structure's symmetry forbids. Where it makes a site's atoms differ, the largest is given. An NQR line leaves out the hyperfine field of that order, which would split it.", "Our tests had no ²H. Where water or a CH₃, NH₃ or NH₄ group turns, a measured coupling is an average, and can be far smaller.", "The remaining notes are on the crystal's structure and ground state.", "In our tests on oxides, the gap in r²SCAN with a U missed measured ones by 0.5 eV on average, and was about as often too wide as too narrow.", "r²SCAN+U+rVV10 can choose the wrong magnetic order, or give one to a crystal that really has none."], "caution": "The crystal's structure or ground state is in some doubt; see the notes after the results.", "structure": {"cell": {"a": 8.271, "b": 9.441, "c": 6.194, "beta": 95.83}, "sites": [["Mn", "2a", 0, 0, 0], ["Mn", "2d", 0.5, 0, 0.5], ["O", "4e", 0.0156, 0.1011, 0.304], ["O", "4e", 0.2115, 0.0945, 0.9375], ["O", "4e", 0.3819, 0.7019, 0.908], ["H", "4e", 0.0219, 0.698, 0.1772], ["H", "4e", 0.1176, 0.0894, 0.3976], ["H", "4e", 0.2455, 0.0796, 0.791], ["H", "4e", 0.3072, 0.0766, 0.0421], ["H", "4e", 0.2899, 0.6877, 0.7993], ["H", "4e", 0.4412, 0.7829, 0.8575], ["F", "4e", 0.111, 0.6459, 0.6365], ["F", "4e", 0.2958, 0.0695, 0.5471], ["F", "4e", 0.4686, 0.0623, 0.2141]], "relaxed_in": "r²SCAN+U+rVV10 (U = 1.7 eV on Mn)", "starting_structure": "a measured one from the Crystallography Open Database"}, "values": {"sites": {"Mn1": {"Vzz_1e21_V_per_m2": 7.85, "asymmetry": 0.49, "Vzz_axis": "towards a neighbouring F", "isotope": "55Mn", "quadrupole_coupling_size_MHz": 62.6, "highest_NQR_line_MHz": 18.0}, "Mn2": {"Vzz_1e21_V_per_m2": -7.1, "asymmetry": 0.04, "Vzz_axis": "at 90° to its shortest bond (to F)", "isotope": "55Mn", "quadrupole_coupling_size_MHz": 56.7, "highest_NQR_line_MHz": 17.0}, "O1": {"Vzz_1e21_V_per_m2": -13.8, "asymmetry": 0.65, "isotope": "17O", "quadrupole_coupling_size_MHz": 8.56, "highest_NQR_line_MHz": 2.4}, "O2": {"Vzz_1e21_V_per_m2": -12.8, "asymmetry": 0.61, "isotope": "17O", "quadrupole_coupling_size_MHz": 7.93, "highest_NQR_line_MHz": 2.24}, "O3": {"Vzz_1e21_V_per_m2": -13.8, "asymmetry": 0.73, "isotope": "17O", "quadrupole_coupling_size_MHz": 8.54, "highest_NQR_line_MHz": 2.36}, "H1": {"Vzz_1e21_V_per_m2": 3.56, "asymmetry": 0.14, "isotope": "2H", "quadrupole_coupling_size_MHz": 0.246, "highest_NQR_line_MHz": 0.193}, "H2": {"Vzz_1e21_V_per_m2": 3.42, "asymmetry": 0.14, "isotope": "2H", "quadrupole_coupling_size_MHz": 0.237, "highest_NQR_line_MHz": 0.186}, "H3": {"Vzz_1e21_V_per_m2": 3.15, "asymmetry": 0.14, "isotope": "2H", "quadrupole_coupling_size_MHz": 0.218, "highest_NQR_line_MHz": 0.171}, "H4": {"Vzz_1e21_V_per_m2": 3.22, "asymmetry": 0.13, "isotope": "2H", "quadrupole_coupling_size_MHz": 0.223, "highest_NQR_line_MHz": 0.174}, "H5": {"Vzz_1e21_V_per_m2": 3.76, "asymmetry": 0.12, "isotope": "2H", "quadrupole_coupling_size_MHz": 0.26, "highest_NQR_line_MHz": 0.203}, "H6": {"Vzz_1e21_V_per_m2": 3.59, "asymmetry": 0.13, "isotope": "2H", "quadrupole_coupling_size_MHz": 0.248, "highest_NQR_line_MHz": 0.194}, "F1": {"Vzz_1e21_V_per_m2": 11.3, "asymmetry": 0.28}, "F2": {"Vzz_1e21_V_per_m2": 9.76, "asymmetry": 0.42}, "F3": {"Vzz_1e21_V_per_m2": 9.87, "asymmetry": 0.34}}}, "ground_state": {"method": "r²SCAN+U+rVV10", "program": "dft", "energy_above_hull_meV_per_atom": 0, "magnetic_order": "ferromagnetic", "kind_of_order_is_decided_in_this_method": false}, "notes_on_the_results": {"notes": ["By Löwdin's projections, Mn1's d orbitals hold 4.88 electrons, and dxy + dx²−y² − (dxz + dyz)/2 − dz² is +0.51, with z along the axis of Vzz; Mn2's d orbitals hold 4.87 electrons, and dxy + dx²−y² − (dxz + dyz)/2 − dz² is −0.54, with z along the axis of Vzz. These counts move charge from anions to cations, so they compare only between sites with like neighbours, and to about 0.03 electron. A positive imbalance makes Vzz more positive, but uneven p orbitals, which aren't counted, often outweigh it.", "The remaining notes are on the crystal's structure and ground state.", "Its volume ends 6% smaller than in the measured structure from which it began. The calculation leaves out thermal and zero-point expansion.", "The magnetic order is undecided, since the lowest states are too close to rank with confidence.", "The electrons with a U may settle in several states, and this is the lowest that a search found in this cell."]}, "run_times": {"this_property": ["r²SCAN+U+rVV10 single point with electric field gradients (52 atoms, 80 k-points, spin-polarised): 90 s on 16 vCPUs (Intel Xeon).", "r²SCAN+U+rVV10 single point (52 atoms, 80 k-points, spin-polarised): 2.0 min on 16 vCPUs (Intel Xeon).", "Together these used 55 vCPU-minutes."]}}